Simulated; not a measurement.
{"formula": "SrRh2Zn9", "space_group": "I4_1/amd", "property": "relaxed structure and formation energy", "method": {"name": "r²SCAN", "program": "dft", "known_error": "On alloys and other crystals with few anions or none in our tests, it missed measured formation enthalpies by 0.05 eV per atom and volumes by 1.5% on average. Its competing phases and elements may have used any of our builds. Put on one zero, their energies agreed within 0.13 meV per atom in nine of ten, but about one magnetic run in fifty ended in another state."}, "notes": ["A learned potential took the relaxation's first steps, and DFT finished it. No distortion of lower symmetry was looked for, except any that an order of spins or orbitals brings, so the crystal may be unstable against one.", "The hull is built from a list of measured and predicted phases of these elements, in the same method. Most of those were relaxed by a learned potential and then loosely by DFT, which in a few left the potential's cell as it was.", "In our tests the cohesive energies of 22 transition metals missed by 0.4 eV per atom on average, and a compound carries its elements' errors in proportion.", "The states at the Fermi level are averaged over about 0.1 eV.", "A label such as Zn1 counts that element's sites, in the structure's order.", "The formation energy is relative to fcc Sr (ferromagnetic in r²SCAN, unlike the real metal; the moments lower that metal by about 8 meV per Sr atom), fcc Rh and hcp Zn.", "Our list of phases has no other structure of this formula, so none was compared."], "structure": {"origin_choice": 2, "cell": {"a": 10.518, "c": 6.941}, "sites": [["Sr", "4a", 0, 0.75, 0.125], ["Rh", "8d", 0, 0, 0.5], ["Zn", "4b", 0, 0.25, 0.375], ["Zn", "32i", 0.1231, 0.0419, 0.1876]], "relaxed_in": "r²SCAN", "before_relaxation": {"source": "a calculated one from the Alexandria database", "space_group": "I4_1/amd", "origin_choice": 2, "cell": {"a": 10.64, "c": 7.051}, "sites": [["Sr", "4a", 0, 0.75, 0.125], ["Rh", "8d", 0, 0, 0.5], ["Zn", "4b", 0, 0.25, 0.375], ["Zn", "32i", 0.1227, 0.0418, 0.1869]]}}, "values": {"formation_energy_eV_per_atom": -0.344, "energy_above_hull_meV_per_atom": 5, "cohesive_energy_eV_per_atom": 2.5, "band_gap_eV": 0.0, "states_at_fermi_level_per_eV_per_atom": 0.41, "unenhanced_sommerfeld_coefficient_mJ_per_K2_per_mol_of_atoms": 0.96, "density_g_per_cm3": 7.63, "volume_Å3_per_atom": 16.0, "magnetic_order": "none", "dimensions_of_bonding": 3, "is_polar": false, "nearest_neighbours_Å": {"Rh–Zn": 2.56, "Sr–Zn": 3.34}, "neighbours": {"Sr": "18 Zn (8 at 3.34, 8 at 3.36 and 2 at 3.47 Å) and 4 Rh at 3.70 Å", "Rh": "10 Zn (4 at 2.56, 4 at 2.60 and 2 at 2.77 Å) and 2 Sr at 3.70 Å", "Zn1": "4 Rh at 2.77 Å, 8 Zn at 2.86 Å and 2 Sr at 3.47 Å", "Zn2": "2 Rh at 2.56 and 2.60 Å, 8 Zn at 2.59 to 2.89 Å and 2 Sr at 3.34 and 3.36 Å"}, "lowest_mixture_of_other_formulas": [{"formula": "Rh2Zn5", "space_group": "Pbam", "share_of_atoms": 0.518, "formation_energy_eV_per_atom": -0.411, "structure_is_by_analogy": true}, {"formula": "SrZn5", "space_group": "Pnma", "share_of_atoms": 0.389, "formation_energy_eV_per_atom": -0.26, "structure_is_from": "the Materials Project"}, {"formula": "SrRhZn3", "space_group": "P4/nmm", "share_of_atoms": 0.093, "formation_energy_eV_per_atom": -0.376, "structure_is_from": "OQMD"}], "energy_above_that_mixture_meV_per_atom": 5}, "notes_on_the_results": {"notes": ["The relaxed crystal is itself among the listed phases, one from Alexandria.", "No lower state came from starting with parallel or opposed spins."]}, "run_times": {"relaxation_and_ground_state": ["The learned potential PET-MAD, first guess at the structure, which DFT may not use (24 atoms): 11 s on 4 vCPUs (AMD EPYC).", "r²SCAN single point, 2 runs (24 atoms): 27 s (96 k-points, light settings) and 43 s (32 k-points, spin-polarised) on 4 vCPUs (Intel Xeon).", "r²SCAN single point, 9 runs: from 12 s (24 atoms, 256 k-points) to 55 s (48 atoms, 48 k-points, spin-polarised, light settings) on 16 vCPUs, summing to 4.5 min.", "r²SCAN relaxation (24 atoms, 96 k-points, 5 steps): 29 s on 16 vCPUs (Intel Xeon).", "r²SCAN single point with band energies (24 atoms, 160 k-points, bands at 81 k-points): 36 s on 16 vCPUs (Intel Xeon).", "Together these used 95 vCPU-minutes."]}}